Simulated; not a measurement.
{"material": "amorphous Si₆₃B₂₁Mg₁₆ oxynitride with 22% N", "nominal_atomic_percent": {"B": 8.19, "Mg": 6.24, "N": 13.42, "O": 47.57, "Si": 24.58}, "how_its_cells_were_made": "The learned potential PET-MAD-S 1.6 cooled 6 melts of about 102 atoms (starting temperature 4100 to 4400 K) at 110 to 120 K/ps, with its pressure corrected to DFT's, to 45% of their starting temperature, and then to 300 K in a few ps. VASP, in r²SCAN+rVV10 without spin, then relaxed each glass's atoms and volume at 0 K. Springs kept the hot anions from pairing. So fast a quench leaves more disorder than a real glass has, and the composition may really crystallise or unmix.", "caution": "Some of these results are doubtful; see the notes after them.", "cell": "Number 4 of 6. One cell's values scatter about the glass's.", "atoms_in_the_cell": {"B": 8, "Mg": 7, "N": 14, "O": 48, "Si": 25}, "structure": {"method": "A learned potential's quench, last relaxed in r²SCAN+rVV10 by our DFT code.", "cubic_cell_side_angstrom": 10.712, "positions_angstrom": {"B": [[0.03, 8.94, 1.37], [1.96, 3.46, 4.75], [5.39, 1.4, 5.02], [2.92, 5.51, 4.97], [7.64, 0.38, 7.29], [1.55, 7.64, 5.2], [10.13, 4.75, 0.12], [0.14, 10.11, 9.83]], "Mg": [[5.38, 9.41, 5.45], [8.34, 5.33, 6.12], [1.67, 3.49, 0.55], [7.88, 4.69, 8.83], [4.43, 4.57, 8.97], [10.02, 3.95, 3.07], [5.62, 6.73, 7.54]], "N": [[7.99, 4.12, 2.61], [0.55, 10.15, 2.03], [7.49, 1.64, 7.46], [9.47, 5.89, 4.08], [7.41, 9.72, 7.41], [1.41, 8.9, 5.9], [10.45, 8.96, 10.67], [4.93, 2.77, 8.07], [4.56, 0.53, 5.85], [2.27, 6.54, 5.77], [2.16, 0.3, 4.09], [10.32, 0.59, 5.28], [0.25, 2.32, 7.54], [0.53, 10.11, 8.41]], "O": [[6.81, 5.65, 4.68], [9.19, 8.64, 3.98], [0.06, 4.4, 1.33], [5.16, 7.51, 5.83], [8.58, 4.41, 10.68], [6.01, 2.52, 5.44], [4.89, 6.78, 3.19], [6.9, 4.32, 7.16], [4.42, 1.53, 10.41], [2.18, 4.68, 4.15], [10.27, 6.12, 10.34], [7.96, 7.31, 10.58], [6.49, 8.96, 4.02], [7.94, 9.4, 1.78], [10.01, 1.81, 2.79], [3.57, 0.04, 1.95], [1.43, 1.7, 1.61], [4.24, 5.22, 5.11], [0.64, 3.17, 4.93], [9.54, 4.65, 7.63], [2.98, 2.66, 5.16], [1.23, 7.4, 8.06], [0.2, 3.84, 9.81], [6.08, 5.32, 1.2], [5.54, 7.69, 0.71], [5.47, 1.0, 3.72], [9.79, 8.55, 6.49], [3.72, 6.14, 8.08], [9.01, 2.6, 5.1], [7.44, 6.9, 2.55], [10.35, 7.73, 1.93], [0.27, 0.65, 10.38], [1.53, 4.77, 7.72], [0.98, 7.53, 3.97], [8.89, 0.91, 0.87], [7.28, 10.21, 10.04], [6.35, 3.15, 0.25], [3.61, 3.98, 10.68], [1.87, 0.59, 6.45], [7.62, 6.97, 7.04], [6.16, 5.8, 9.31], [4.99, 10.64, 8.54], [5.93, 8.24, 8.96], [9.34, 8.03, 8.69], [2.62, 1.34, 8.7], [8.03, 0.28, 3.81], [4.46, 2.51, 2.01], [6.19, 0.54, 1.38]], "Si": [[9.55, 7.54, 10.22], [10.51, 0.92, 1.33], [10.13, 7.37, 3.53], [7.33, 4.2, 1.08], [4.74, 2.91, 0.47], [6.42, 7.18, 10.15], [8.46, 8.28, 7.35], [7.93, 5.59, 3.41], [6.33, 9.82, 8.82], [5.94, 6.74, 1.97], [0.18, 3.97, 8.19], [6.28, 2.82, 7.05], [10.42, 2.21, 5.92], [5.33, 6.37, 4.71], [7.59, 10.67, 0.86], [4.28, 1.41, 8.8], [3.09, 1.05, 5.36], [1.24, 0.94, 8.0], [7.86, 9.38, 3.41], [2.02, 0.31, 2.39], [2.23, 6.25, 7.47], [4.91, 0.95, 2.24], [9.23, 1.25, 4.11], [1.02, 10.39, 5.19], [0.49, 8.69, 7.38]]}}, "density": {"method": "The volume that VASP's r²SCAN+rVV10 gave after the learned potential's quench.", "known_error": "It was 4% from the measured density (root mean square) in 45 oxide glasses and dense films.", "g_per_cm3": 2.6}, "thermal_conductivity": {"method": "Calculated by the harmonic theory of Allen and Feldman, in r²SCAN+rVV10 without spin, by our plane-wave PAW DFT code. That relaxed the cell's atoms again at its volume, to 0.003 eV/Å, and found its force constants by perturbation theory, at 500 eV and Γ. They were interpolated to 4×4×4 wavevectors, with the long-ranged forces of the Born charges. A mode's diffusivity sums its couplings to the others by the heat flux, and we gave that sum's delta function a Gaussian's standard deviation of 1.6 meV, which is four spacings of the lower half of the modes. The modes have Bose–Einstein statistics, and the structure is frozen at every temperature. Anharmonicity, the long free paths of sound waves, any electrons' heat and a film's interfaces are left out.", "known_error": "It usually reads low, and it failed its check on films. For about 55 bulk oxide glasses at room temperature, it gave a median 0.8 of the measured value, and 0.65 to 1.1 for eight in ten. About a quarter of those were measured as diffusivities, which we multiplied by our own heat capacities. For 19 oxide and nitride films the median was 0.8 too, but that range was 0.5 to 1.6, and it predicted the changes between one laboratory's films no better than assuming none. In–Zn and In–Ga–Zn oxides read 0.45 to 0.75, and no oxide of Hf or Zr could be checked. Other temperatures are nearly unchecked, and the cold values can be much lower still, as Si₃N₄'s was at 100 K.", "at_300_k_w_per_m_k": 0.952, "along_x_y_and_z_at_300_k_w_per_m_k": [0.942, 0.943, 0.971], "by_temperature_w_per_m_k": {"100 K": 0.428, "150 K": 0.625, "200 K": 0.768, "250 K": 0.873, "300 K": 0.952, "400 K": 1.06, "500 K": 1.13, "600 K": 1.17}}, "dielectric_response": {"method": "Perturbation theory in r²SCAN+rVV10 by our DFT code, on a shifted 2×2×2 mesh, with the ions' part from the harmonic modes at Γ. One soft mode can dominate that part in a cell.", "known_error": "These weren't themselves checked against measurements. In 356 oxide cells both constants were a median 2% above those of a method in VASP, whose static constant erred by about 25% against measured oxides. That one was 1.6 to 1.8 times too high for five of nine films with much La or Zr, and only 0.4 to 0.6 of the four highest measured constants, those of Nb₂O₅, SrTa₂O₆, LaLuO₃ and a bismuth borate.", "electronic_dielectric_constant": 2.72, "static_dielectric_constant": 7.21, "mean_born_charges_e": {"B": 2.07, "Mg": 2.09, "N": -1.98, "O": -1.74, "Si": 3.2}}, "notes_on_the_results": {"caution": ["In this cell, as last relaxed in r²SCAN+rVV10 by our DFT code, boron has only two neighbours within 2 Å at 1 of 8 sites. The learned potential's fast quench often leaves such atoms, which a real glass needn't have. In r²SCAN+rVV10, cells with them typically have a harmonic mode at 1,800 to 2,100 cm⁻¹, which cells without them lack."]}, "run_times": ["r²SCAN+rVV10 relaxation, perturbation theory with a field and Allen–Feldman sums in our DFT code (102 atoms): 380 s on 16 vCPUs (AMD EPYC)."]}